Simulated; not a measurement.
{"formula": "BeN6O14", "space_group": "Fdd2", "property": "orbital make-up of the electronic states", "method": {"name": "r²SCAN+rVV10, with Löwdin's projections of the states", "program": "our DFT code", "known_error": "In our tests on 61 crystals, our DFT code and VASP agreed within 0.05 eV on a centre and 1 point on a share nine times in ten, but another choice of orbitals often changes a share by 10 to 60% of itself, and typically moves a centre by 0.1 eV, or by 0.3 for an early metal's d and 0.7 for a metal's p."}, "notes": ["Our DFT code projects the states on free atoms' orbitals, made orthogonal by Löwdin's method, and our own script averages over energy, so counts and shares are approximate.", "A shell's centre is the mean energy of the middle 80% of its filled states, over all its element's atoms, and its marks are the means around their 10% and 90% points. Its count includes its share of the bonds, so a formally empty shell has one too.", "What a shell has below the lowest energy that is counted, as in the 2s bands of N, O and F, is left out, so its count can be short.", "Energies are from the valence-band top, and states are counted down to −12 eV. A shell may have gaps between its marks, so its centre is a mean and needn't be a level. Weight in a distant band can pull a mark far out, and the centre too.", "The shares of the highest filled and the lowest empty state are means over any states that are degenerate with them. Those within 0.3 eV can differ, since a flatter band nearby can outweigh that state.", "The rest of the states lies in shells that aren't named, such as most elements' outer s, or in no orbital, as between the atoms."], "caution": "The crystal's structure or ground state is in some doubt; see the notes after the results.", "structure": {"cell": {"a": 13.255, "b": 23.803, "c": 6.054}, "sites": [["Be", "8a", 0, 0, -0.0058], ["N", "16b", 0.0111, 0.1787, 0.6482], ["N", "16b", 0.1006, 0.4414, 0.2096], ["N", "16b", 0.0979, 0.0569, 0.274], ["O", "16b", 0.0138, 0.0724, 0.334], ["O", "16b", 0.0315, 0.4429, 0.3557], ["O", "16b", 0.0424, 0.1761, 0.483], ["O", "16b", 0.0729, 0.3247, 0.5986], ["O", "16b", 0.1031, 0.0182, 0.1189], ["O", "16b", 0.1119, 0.2351, 0.8873], ["O", "16b", 0.1227, 0.1443, 0.8923]], "relaxed_in": "r²SCAN+rVV10", "starting_structure": "a calculated one from the Open Quantum Materials Database"}, "values": {"filled_shells": {"N 2p": {"electrons_per_atom": 2.0, "centre_eV": -8.09, "lower_mark_eV": -9.5, "upper_mark_eV": -6.5}, "O 2p": {"electrons_per_atom": 4.3, "centre_eV": -3.8, "lower_mark_eV": -9.2, "upper_mark_eV": -0.7}}, "shares_within_0.3_eV_of_the_valence_band_top_percent": {"O 2p": 98, "N 2p": 1, "the rest": 1}, "shares_within_0.3_eV_of_the_conduction_band_bottom_percent": {"N 2p": 57, "O 2p": 41, "the rest": 1}, "shares_of_the_highest_filled_state_percent": {"O 2p": 99, "the rest": 1}, "shares_of_the_lowest_empty_state_percent": {"N 2p": 59, "O 2p": 40, "the rest": 1}}, "ground_state": {"method": "r²SCAN+rVV10", "program": "our DFT code", "energy_above_hull_meV_per_atom": 31, "magnetic_order": "none"}, "notes_on_the_results": {"notes": ["The remaining notes are on the crystal's structure and ground state.", "In our tests on crystals of molecules, so narrow a gap in r²SCAN+rVV10 was typically 25 to 40% narrower than HSE06's, which may itself be too narrow."]}, "run_times": {"this_property": ["Our DFT code, r²SCAN+rVV10 single point with density of states (42 atoms, 5×5×5 k-mesh, 11×11×11 k-mesh for the density of states): 6.6 min on 16 vCPUs (Intel Xeon)."]}}